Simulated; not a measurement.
{"series": "Defects on O's site in β-Ga2O3, at a charge of +2, as scatterers of heat", "what_changes": "the guest", "about": "These values are gathered from the members' own records, and the series may have further members that aren't given here. A pair of members is compared in the methods that have both. The methods disagree on it if two put it in opposite orders, each by more than any stated margin, and it's otherwise too close to tell if one is within that margin. Signs are counted likewise. A percentage is null where the mean size is within the margin. Agreement between methods doesn't show that they're right.", "quantities": [{"quantity": "the thermal resistivity that 1e20 defects per cm³ add at 300 K, in m K/kW", "methods_and_checks": ["Each value is from VASP's force constants in that method, our T-matrix for one defect, and phono3py's Boltzmann equation, with our own sum over the three lowest branches. HSE06 and PBEsol take part of their force constants from r²SCAN, so the three aren't independent. Scattering by free carriers is left out, and for dopants that give them the measured added resistivity is typically four times r²SCAN's. For other impurities r²SCAN's is typically off by a factor of 1.6, either way. Both missed our pass mark of 1.5. Defects nearly always lower the conductivity, so the tally of signs says little here."], "members": [{"member": "a vacancy, at 4i (0.1647, 0, 0.6094)", "r²SCAN": 22.6, "HSE06": 22.5, "PBEsol": 22.9}, {"member": "a vacancy, at 4i (0.1733, 0, 0.0629)", "r²SCAN": 12.0, "HSE06": 11.9, "PBEsol": 12.6}, {"member": "a vacancy, at 4i (0.4963, 0, 0.7561)", "r²SCAN": 17.8, "HSE06": 19.1, "PBEsol": 19.4}, {"member": "S", "note": "It's at 4i (0.1647, 0, 0.6094). In r²SCAN the guest has moved 0.7 Å off the site of the O that it replaces, so it isn't a plain substitution.", "r²SCAN": 13.6, "HSE06": 13.7, "PBEsol": 14.5}, {"member": "Se", "note": "It's at 4i (0.1647, 0, 0.6094). In r²SCAN the guest has moved 0.7 Å off the site of the O that it replaces, so it isn't a plain substitution.", "r²SCAN": 20.6, "HSE06": 20.3, "PBEsol": 23.9}], "agreement": {"all methods": {"on_each_member's_sign": {"agree": 5, "disagree": 0}, "on_each_pair's_order": {"agree": 9, "disagree": 1}}, "HSE06 against r²SCAN": {"on_each_member's_sign": {"agree": 5, "disagree": 0}, "on_each_pair's_order": {"agree": 10, "disagree": 0}, "mean_difference": 0.18, "mean_absolute_difference_as_percent_of_the_mean_size": 2.2, "mean_absolute_difference_in_changes_between_members_as_percent_of_their_mean_size": 12.1}, "PBEsol against r²SCAN": {"on_each_member's_sign": {"agree": 5, "disagree": 0}, "on_each_pair's_order": {"agree": 9, "disagree": 1}, "mean_difference": 1.34, "mean_absolute_difference_as_percent_of_the_mean_size": 7.7, "mean_absolute_difference_in_changes_between_members_as_percent_of_their_mean_size": 24.8}}}, {"quantity": "the fall in the conductivity, as a mean over directions, at 300 K with 1e20 defects per cm³, in per cent", "methods_and_checks": ["Each value is from VASP's force constants in that method, our T-matrix for one defect, and phono3py's Boltzmann equation, with our own sum over the three lowest branches. HSE06 and PBEsol take part of their force constants from r²SCAN, so the three aren't independent. Scattering by free carriers is left out, and for dopants that give them the measured added resistivity is typically four times r²SCAN's. For other impurities r²SCAN's is typically off by a factor of 1.6, either way. Both missed our pass mark of 1.5. Defects nearly always lower the conductivity, so the tally of signs says little here."], "members": [{"member": "a vacancy, at 4i (0.1647, 0, 0.6094)", "r²SCAN": 30.0, "HSE06": 27.0, "PBEsol": 28.3}, {"member": "a vacancy, at 4i (0.1733, 0, 0.0629)", "r²SCAN": 18.5, "HSE06": 16.3, "PBEsol": 17.8}, {"member": "a vacancy, at 4i (0.4963, 0, 0.7561)", "r²SCAN": 25.3, "HSE06": 23.9, "PBEsol": 25.1}, {"member": "S", "note": "It's at 4i (0.1647, 0, 0.6094). In r²SCAN the guest has moved 0.7 Å off the site of the O that it replaces, so it isn't a plain substitution.", "r²SCAN": 20.6, "HSE06": 18.4, "PBEsol": 20.0}, {"member": "Se", "note": "It's at 4i (0.1647, 0, 0.6094). In r²SCAN the guest has moved 0.7 Å off the site of the O that it replaces, so it isn't a plain substitution.", "r²SCAN": 28.2, "HSE06": 25.0, "PBEsol": 29.2}], "agreement": {"margin": 1.0, "all methods": {"on_each_member's_sign": {"agree": 5, "disagree": 0}, "on_each_pair's_order": {"agree": 9, "disagree": 0, "too_close_to_tell": 1}}, "HSE06 against r²SCAN": {"on_each_member's_sign": {"agree": 5, "disagree": 0}, "on_each_pair's_order": {"agree": 10, "disagree": 0}, "mean_difference": -2.4, "mean_absolute_difference_as_percent_of_the_mean_size": 9.8, "mean_absolute_difference_in_changes_between_members_as_percent_of_their_mean_size": 14.4}, "PBEsol against r²SCAN": {"on_each_member's_sign": {"agree": 5, "disagree": 0}, "on_each_pair's_order": {"agree": 9, "disagree": 0, "too_close_to_tell": 1}, "mean_difference": -0.44, "mean_absolute_difference_as_percent_of_the_mean_size": 3.4, "mean_absolute_difference_in_changes_between_members_as_percent_of_their_mean_size": 19.3}}}, {"quantity": "the guest's mean stiffness against being moved alone, as a change in per cent from that of the atom that it replaces", "methods_and_checks": ["Each value is from VASP's force constants in that method, our T-matrix for one defect, and phono3py's Boltzmann equation, with our own sum over the three lowest branches. HSE06 and PBEsol take part of their force constants from r²SCAN, so the three aren't independent. Scattering by free carriers is left out, and for dopants that give them the measured added resistivity is typically four times r²SCAN's. For other impurities r²SCAN's is typically off by a factor of 1.6, either way. Both missed our pass mark of 1.5."], "members": [{"member": "S", "note": "It's at 4i (0.1647, 0, 0.6094). In r²SCAN the guest has moved 0.7 Å off the site of the O that it replaces, so it isn't a plain substitution.", "r²SCAN": 13.0, "HSE06": 21.0, "PBEsol": 16.0}, {"member": "Se", "note": "It's at 4i (0.1647, 0, 0.6094). In r²SCAN the guest has moved 0.7 Å off the site of the O that it replaces, so it isn't a plain substitution.", "r²SCAN": 5.0, "HSE06": 12.0, "PBEsol": 5.0}], "agreement": {"margin": 2.0, "all methods": {"on_each_member's_sign": {"agree": 2, "disagree": 0}, "on_each_pair's_order": {"agree": 1, "disagree": 0}}, "HSE06 against r²SCAN": {"on_each_member's_sign": {"agree": 2, "disagree": 0}, "on_each_pair's_order": {"agree": 1, "disagree": 0}, "mean_difference": 7.5, "mean_absolute_difference_as_percent_of_the_mean_size": 83.3, "mean_absolute_difference_in_changes_between_members_as_percent_of_their_mean_size": 12.5}, "PBEsol against r²SCAN": {"on_each_member's_sign": {"agree": 2, "disagree": 0}, "on_each_pair's_order": {"agree": 1, "disagree": 0}, "mean_difference": 1.5, "mean_absolute_difference_as_percent_of_the_mean_size": 16.7, "mean_absolute_difference_in_changes_between_members_as_percent_of_their_mean_size": 37.5}}}]}